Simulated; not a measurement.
{"formula": "K3Mn2Cl2F5", "space_group": "I4/mmm", "property": "magnetic ground state among collinear orders", "method": {"name": "r²SCAN+U (U = 1.7 eV on Mn)", "program": "dft", "known_error": "On oxides and halides with a U in our tests, it told rightly whether a magnet has a net moment or is an antiferromagnet in 158 of 184, missed measured ordered moments by 0.3 μB on average, and gave an order to 10 of 11 that really have none. Its competing phases and elements may have used any of our builds. Put on one zero, their energies agreed within 0.13 meV per atom in nine of ten, but about one magnetic run in fifty ended in another state."}, "notes": ["The moments are spins alone, and a site's is that within a sphere whose radius is about 0.4 of its atom's shortest bond.", "In our tests on five chlorides and bromides, the gap in r²SCAN with a U was up to 1.5 eV too narrow. We have tested no fluoride, whose gap may be several eV too narrow."], "caution": "Some of these results are doubtful; see the notes after them.", "values": {"magnetic_order": "antiferromagnetic", "kind_of_order_is_decided_in_this_method": true, "net_moment_μB_per_formula_unit": 0.0, "site_moments_μB": {"Mn": [4.2, -4.2]}, "list_of_orders": [{"order": "the ground state's order (spins opposed in all of the Mn–Mn pairs at 4.16 Å, all at 4.27 Å and half at 8.27 Å)", "energy_meV_per_magnetic_atom": -24}, {"order": "spins opposed in none of the Mn–Mn pairs at 4.16 Å, all at 4.27 Å and half at 8.27 Å", "energy_meV_per_magnetic_atom": -18.6}, {"order": "spins opposed in all of the Mn–Mn pairs at 4.16 Å, half at 4.27 Å and half at 8.27 Å", "energy_meV_per_magnetic_atom": -15.8}, {"order": "spins opposed in none of the Mn–Mn pairs at 4.16 Å, half at 4.27 Å and half at 8.27 Å", "energy_meV_per_magnetic_atom": -9.6}, {"order": "parallel spins", "energy_meV_per_magnetic_atom": 0}]}, "structure": {"cell": {"a": 4.272, "c": 23.717}, "sites": [["K", "2a", 0, 0, 0], ["K", "4e", 0, 0, 0.1699], ["Mn", "4e", 0, 0, 0.4123], ["Cl", "4e", 0, 0, 0.3062], ["F", "2b", 0, 0, 0.5], ["F", "8g", 0, 0.5, 0.085]], "relaxed_in": "r²SCAN+U (U = 1.7 eV on Mn)", "starting_structure": "a calculated one from the Alexandria database"}, "ground_state": {"method": "r²SCAN+U", "program": "dft", "energy_above_hull_meV_per_atom": 0}, "notes_on_the_results": {"notes": ["By their coarse meshes of k-points, the list's energies can be several meV off.", "Spins are opposed in all of the Mn–Mn pairs at 4.16 Å and in all at 4.27 Å. The pairs that F bridges at over 140° are Mn–F–Mn at 4.16 Å (180°) and 4.27 Å (177°), all opposed.", "This is the lowest state found from eight collinear starts. The list's distances and energies, per Mn, are from rougher runs with fewer k-points, on the structure relaxed from parallel spins. With the full k-points, and relaxed only where that promised a gain, this state lies 24 meV per Mn below parallel spins. Relaxing this order promised next to no gain, so its structure is the one to which the parallel start relaxed. The list leaves out further states, from −6.6 up."]}}